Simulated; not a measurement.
{"formula": "Sr6Ga2Al", "space_group": "Immm", "property": "orbital make-up of the electronic states", "method": {"name": "r²SCAN, with Löwdin's projections of the states", "program": "our DFT code", "known_error": "In our tests on 61 crystals, our DFT code and VASP agreed within 0.05 eV on a centre and 1 point on a share nine times in ten, but another choice of orbitals often changes a share by 10 to 60% of itself, and typically moves a centre by 0.1 eV, or by 0.3 for an early metal's d and 0.7 for a metal's p."}, "notes": ["Our DFT code projects the states on free atoms' orbitals, made orthogonal by Löwdin's method, and our own script averages over energy, so counts and shares are approximate."], "caution": "The crystal's structure or ground state is in some doubt; see the notes after the results.", "values": {"filled_shells": null, "shares_at_the_fermi_level_percent": null}, "structure": {"cell": {"a": 10.678, "b": 11.067, "c": 11.625}, "sites": [["Sr", "8l", 0, 0.3162, 0.2501], ["Sr", "8m", 0.1823, 0, 0.1632], ["Sr", "8n", 0.2738, 0.3248, 0], ["Ga", "4g", 0, 0.181, 0], ["Ga", "4i", 0, 0, 0.3931], ["Al", "2b", 0, 0.5, 0.5], ["Al", "2d", 0.5, 0, 0.5]], "relaxed_in": "r²SCAN", "starting_structure": "a calculated one from the Alexandria database"}, "ground_state": {"method": "r²SCAN", "program": "our DFT code", "energy_above_hull_meV_per_atom": 48, "magnetic_order": "ferrimagnetic"}, "notes_on_the_results": {"notes": ["A run for this analysis departs from the ground state's: a moment differs by 0.26 μB. So one of the two isn't converged, or they are in different states. For that reason its figures, which follow, don't count as the crystal's values. Filled states per atom, of the shells that this analysis covers, with their centre, and in brackets their mean energies around the 10% and the 90% mark: Ga 4s, 1.6 electrons at −5.63 eV (−7.06 to −2.98); Ga 4p, 3.1 electrons at −1.02 eV (−2.90 to −0.18); Al 3p, 3.3 electrons at −0.75 eV (−1.97 to −0.16). Energies are from the Fermi level, and states are counted down to −17 eV. A shell may have gaps between its marks, and a little weight in a distant band can pull either one far out.", "A run for this analysis departs from the ground state's: a moment differs by 0.26 μB. So one of the two isn't converged, or they are in different states. For that reason its figures, which follow, don't count as the crystal's values. States at the Fermi level, per eV and per atom of each element: Sr 4d 0.569, Ga 4s 0.012, Ga 4p 0.778 and Al 3p 0.939. So the states there are 52% Sr 4d, 24% Ga 4p, 14% Al 3p and 10% in other orbitals. The d shell of Sr is wide enough to take in part of its neighbours' states, so its share can be too high. All the states, of both spins, per eV and atom: 0.729 at the Fermi level. Below it they average 1.185 over 0.3 eV and 0.803 over 1.5 eV, and above it 0.834 and 0.690. Within 1.5 eV of the Fermi level, and averaged over about 0.1 eV, that density is highest (1.46) at −0.25 eV, and stays above half of that from −0.68 to +0.53 eV. It is lowest (0.30) at +0.85 eV.", "The remaining notes are on the crystal's structure and ground state.", "DFT often gives a metal weak moments that the real one lacks, so this one's may not be real."]}, "run_times": {"this_property": ["Our DFT code, r²SCAN single point with density of states, 8 runs (18 atoms, 9×9×9 k-mesh for the density of states, spin-polarised): from 5.8 min to 12 min (both of those: 7×7×7 k-mesh) on 16 vCPUs, summing to 70 min.", "Of these, the runs added for the analysis of the shells (methods run: r²SCAN) used 8.9 vCPU-hours.", "Of these, the runs added for the analysis of the Fermi level (methods run: r²SCAN) used 9.7 vCPU-hours.", "A calculation may also rest on runs that weren't added for it."]}}